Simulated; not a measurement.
{"formula": "Sr2La2CoW2O12", "space_group": "R-3m", "property": "quasiparticle band gap", "method": {"name": "G₀W₀ from r²SCAN, without phonons or spin–orbit coupling, but for the values that name the coupling", "program": "VASP 6.6.1", "known_error": "In our tests on 16 magnetic insulators of 3d metals, G₀W₀ from r²SCAN missed the measured gap, mostly an optical one, by 0.35 eV on average and by 1.1 at worst, and was usually too narrow."}, "notes": ["The d orbitals of Co are filled as in the ground state, but neither r²SCAN nor G₀W₀ has a U.", "The least direct gap is taken within one spin.", "VASP gives the quasiparticle levels, in the ground state's magnetic order, and our own scripts extrapolate them in k-points and basis and interpolate them between k-points.", "Coordinates of k are in the reciprocal axes of the conventional cell.", "The remaining notes are on the crystal's structure and ground state.", "r²SCAN+U can choose the wrong magnetic order, or give one to a crystal that really has none."], "caution": "The crystal's structure or ground state is in some doubt; see the notes after the results.", "structure": {"cell": {"a": 5.587, "c": 26.792}, "sites": [["Sr", "6c", 0, 0, 0.1356], ["La", "6c", 0, 0, 0.2923], ["Co", "3a", 0, 0, 0], ["W", "6c", 0, 0, 0.4222], ["O", "18h", 0.1558, 0.8442, 0.6261], ["O", "18h", 0.165, 0.835, 0.212]], "relaxed_in": "r²SCAN+U (U = 2.3 eV on Co and 3 eV on W)", "starting_structure": "a calculated one from the Open Quantum Materials Database"}, "values": {"band_gap_eV": 1.9, "gap_type": "indirect", "valence_top_at": "zone-boundary point k = (0, 0.5, 1)", "conduction_bottom_at": "Γ", "least_direct_gap_eV": 2.36, "least_direct_gap_at": "Γ", "numerical_error_eV": 0.08, "band_gap_with_spin_orbit_eV": 1.82, "band_gap_in_r²SCAN_eV": 0.96, "distance_between_the_two_spins'_valence_tops_eV": 1.08, "distance_between_the_two_spins'_conduction_bottoms_eV": 0.52, "quasiparticle_weight_at_valence_top": 0.64, "quasiparticle_weight_at_conduction_bottom": 0.7}, "ground_state": {"method": "r²SCAN+U", "program": "our DFT code", "energy_above_hull_meV_per_atom": 37, "band_gap_eV": 2.31, "band_gap_with_spin_orbit_eV": 2.27, "magnetic_order": "ferromagnetic", "kind_of_order_is_decided_in_this_method": false}, "notes_on_the_results": {"notes": ["Both edges belong to the minority spin.", "The valence top of the minority spin lies 1.08 eV above the other spin's, and the conduction bottom of the minority spin lies 0.52 eV below the other spin's. The two bottoms lie 0.18 eV apart in r²SCAN+U and 0.66 eV apart in r²SCAN.", "By their charge within the atoms' spheres, the states at the top are 76% Co d and 15% O p, and those at the bottom 50% Co d and 21% W d. Those at the other spin's bottom are 53% W d and 12% O p. In these runs r²SCAN's own gap is 0.96 eV. The electrons' permittivity ε∞, in the RPA on r²SCAN's orbitals, is 5.0 on the finest mesh. The quasiparticles' weights Z are 0.64 at the top and 0.70 at the bottom.", "Convergence: meshes of 4 and 8 k-points, with the screening and the empty bands cut off at 100 eV, put the two edge states 2.05 eV apart. Extrapolating the mesh changes that by 0.00 eV, and extrapolating the basis by −0.15 eV. These steps are numerical, and only their sum is G₀W₀'s gap. The basis's effect was found on a coarse mesh, with cutoffs of up to 350 eV, and carried to these states by a fit on their orbitals. The gap's numerical error is about ±0.08 eV, mostly from the basis. The error of the conduction bottoms' distance is about ±0.08 eV.", "With spin–orbit coupling and the spins along c, the gap is 1.82 eV and the two spins' conduction bottoms lie 0.47 eV apart. The shifts are those of like states in self-consistent r²SCAN+U, at the edges' k-points and others near them in energy. That run has a U of 4 eV, starts from the collinear filling of the d orbitals, and tries no other.", "The remaining notes are on the crystal's structure and ground state.", "The magnetic order is undecided, since the lowest states are too close to rank with confidence."]}, "run_times": {"this_property": ["VASP, G₀W₀@r²SCAN quasiparticle energies with ground states in r²SCAN+U and r²SCAN, 2 runs (19 atoms, 624 bands, 100 eV screening cutoff, spin-polarised): 8.0 min (4 k-points) and 18 min (2×2×2 k-mesh) on 16 vCPUs (AMD EPYC).", "VASP, G₀W₀@r²SCAN quasiparticle energies with ground states in r²SCAN+U and r²SCAN, 2 runs (19 atoms, 4 k-points, spin-polarised): 56 min (2,368 bands, 260 eV screening cutoff) and 4.3 h (3,680 bands, 350 eV screening cutoff) on 32 vCPUs (AMD EPYC).", "VASP, r²SCAN+U band energies with and without spin–orbit coupling, including ground states in r²SCAN+U and r²SCAN (19 atoms, 4 k-points, spin-polarised): 18 min on 16 vCPUs (Intel Xeon).", "Together these used 179 vCPU-hours."]}}